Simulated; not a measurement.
{"formula": "SmMn2O5", "space_group": "Pbam", "property": "magnetic ground state among collinear orders", "method": {"name": "r²SCAN+U (U = 1.7 eV on Mn)", "program": "our DFT code", "known_error": "On oxides and halides with a U in our tests, it told rightly whether a magnet has a net moment or is an antiferromagnet in 158 of 184, missed measured ordered moments by 0.3 μB on average, and gave an order to 10 of 11 that really have none. Its competing phases and elements may have used any of our builds. Put on one zero, their energies agreed within 0.13 meV per atom in nine of ten, but about one magnetic run in fifty ended in another state."}, "notes": ["The moments are spins alone, and a site's is that within a sphere whose radius is about 0.4 of its atom's shortest bond.", "A label such as Mn1 counts that element's sites, in the structure's order.", "Sm is calculated as trivalent, with its 4f electrons held in the core, so their moment and levels are left out. Its PAW file is pslibrary's, regenerated with an added f projector that was set by agreement with VASP.", "Sm's empty 4f level may really lie below the conduction band, and narrow the gap.", "In our tests on oxides, the gap in r²SCAN with a U missed measured ones by 0.5 eV on average, and was about as often too wide as too narrow."], "caution": "Some of these results are doubtful; see the notes after them.", "values": {"magnetic_order_without_4f_moments": "antiferromagnetic", "kind_of_order_is_decided_in_this_method": true, "net_moment_without_4f_moments_μB_per_formula_unit": 0.0, "site_moments_without_4f_moments_μB": {"Mn1": [2.63, -2.63], "Mn2": [3.27, -3.27], "O3": [0.03, -0.03]}, "list_of_orders": [{"order": "the ground state's order (spins opposed in none of the Mn1–Mn1 pairs at 2.79 Å, all of the Mn2–Mn2 pairs at 2.89 Å, none of the Mn1–Mn1 pairs at 2.93 Å, none of the Mn1–Mn2 pairs at 3.38 Å, half at 3.59 Å and half of the Mn1–Mn1 pairs at 5.67 Å)", "energy_meV_per_magnetic_atom": -3.7}, {"order": "parallel spins", "energy_meV_per_magnetic_atom": 0}, {"order": "spins opposed in none of the Mn1–Mn1 pairs at 2.79 Å, all of the Mn2–Mn2 pairs at 2.89 Å, none of the Mn1–Mn1 pairs at 2.93 Å, half of the Mn1–Mn2 pairs at 3.38 Å, half at 3.59 Å and all of the Mn1–Mn1 pairs at 5.67 Å", "energy_meV_per_magnetic_atom": 0.5}, {"order": "spins opposed in all of the Mn1–Mn1 pairs at 2.79 Å, all of the Mn2–Mn2 pairs at 2.89 Å, none of the Mn1–Mn1 pairs at 2.93 Å, half of the Mn1–Mn2 pairs at 3.38 Å, half at 3.59 Å and none of the Mn1–Mn1 pairs at 5.67 Å", "energy_meV_per_magnetic_atom": 2.0}]}, "structure": {"cell": {"a": 7.407, "b": 8.589, "c": 5.711}, "sites": [["Sm", "4g", 0.1395, 0.3279, 0], ["Mn", "4e", 0, 0, 0.2565], ["Mn", "4h", 0.0883, 0.6497, 0.5], ["O", "4f", 0, 0.5, 0.2755], ["O", "4g", 0.1592, 0.0531, 0], ["O", "4h", 0.1516, 0.0643, 0.5], ["O", "8i", 0.1006, 0.7941, 0.2467]], "relaxed_in": "r²SCAN+U (U = 1.7 eV on Mn)", "starting_structure": "a calculated one from the Materials Project"}, "ground_state": {"method": "r²SCAN+U", "program": "our DFT code", "energy_above_hull_meV_per_atom": 0}, "notes_on_the_results": {"notes": ["By their coarse meshes of k-points, the list's energies can be several meV off.", "Spins are parallel out to 2.78 Å, and opposed in all of the Mn2–Mn2 pairs at 2.89 Å and in none of the Mn1–Mn1 pairs at 2.93 Å.", "This is the lowest state found from 45 collinear starts. The list's distances and energies, per Mn, are from rougher runs with fewer k-points, on the structure relaxed from parallel spins. With the two compared states relaxed and with the full k-points, this state lies 4.8 meV per Mn below parallel spins. The list leaves out further states, from +0.7 up.", "The electrons with a U may settle in several states, and this is the lowest that a search found in this cell."]}}